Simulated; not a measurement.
{"formula": "SrMgSF2", "space_group": "P4mm", "property": "relaxed structure and formation energy", "method": {"name": "r²SCAN", "program": "dft", "known_error": "On oxides and halides in our tests, it missed measured formation enthalpies by 0.07 eV per atom and volumes by 1% on average. Its competing phases and elements may have used any of our builds. Put on one zero, their energies agreed within 0.13 meV per atom in nine of ten, but about one magnetic run in fifty ended in another state."}, "notes": ["A learned potential took the relaxation's first steps, and DFT finished it. No distortion of lower symmetry was looked for, except any that an order of spins or orbitals brings, so the crystal may be unstable against one.", "The hull is built from a list of measured and predicted phases of these elements, in the same method. Most of those were relaxed by a learned potential and then loosely by DFT, which in a few left the potential's cell as it was.", "Our list of phases has no other structure of this formula, so none was compared.", "The gap in r²SCAN is typically 20 to 30% too narrow, by our tests."], "values": {"formation_energy_eV_per_atom": -3.209, "energy_above_hull_meV_per_atom": 78, "cohesive_energy_eV_per_atom": 4.85, "band_gap_eV": 3.96, "gap_is_direct": true, "least_direct_gap_eV": 3.96, "density_g_per_cm3": 3.46, "volume_Å3_per_atom": 17.46, "magnetic_order": "none", "dimensions_of_bonding": 3, "is_polar": true, "nearest_neighbours_Å": {"Mg–F": 2.04, "Mg–S": 2.41, "Sr–F": 2.63}, "neighbours": {"Sr": "4 F at 2.63 Å and 4 S at 2.95 Å", "Mg": "4 F at 2.04 Å and 1 S at 2.41 Å [MgF₄S square pyramid; 1 more S at 3.20 Å]", "S": "1 Mg at 2.41 Å and 4 Sr at 2.95 Å", "F": "2 Mg at 2.04 Å (151° apart) and 2 Sr at 2.63 Å"}, "shortest_distances_of_other_pairs_Å": {"Sr–Mg": 3.58, "Sr–Sr": 3.95, "Mg–Mg": 3.95}, "lowest_mixture_of_other_formulas": [{"formula": "MgF2", "space_group": "P4_2/mnm", "share_of_atoms": 0.6, "formation_energy_eV_per_atom": -3.835, "structure_is_from": "the Materials Project"}, {"formula": "SrS", "space_group": "Fm-3m", "share_of_atoms": 0.4, "formation_energy_eV_per_atom": -2.464, "structure_is_from": "the Materials Project"}], "energy_above_that_mixture_meV_per_atom": 78}, "structure": {"cell": {"a": 3.948, "c": 5.602}, "sites": [["Sr", "1a", 0, 0, 0], ["Mg", "1b", 0.5, 0.5, 0.4005], ["S", "1b", 0.5, 0.5, 0.8298], ["F", "2c", 0.5, 0, 0.3096]], "relaxed_in": "r²SCAN", "before_relaxation": {"source": "a calculated one from the Alexandria database", "space_group": "P4mm", "cell": {"a": 3.97, "c": 5.706}, "sites": [["Sr", "1a", 0, 0, 0], ["Mg", "1b", 0.5, 0.5, 0.4085], ["S", "1b", 0.5, 0.5, 0.8315], ["F", "2c", 0.5, 0, 0.312]]}}, "notes_on_the_results": {"notes": ["Through its 4 S and 4 F, Sr shares faces with 4 Sr, edges with 4 Mg, and corners with 4 Sr and 4 Mg. Through its 1 S and 4 F, Mg shares edges with 4 Sr, and corners with 4 Sr and 4 Mg (Mg–F–Mg 151°).", "The formation energy is relative to fcc Sr (ferromagnetic in r²SCAN, unlike the real metal; the moments lower that metal by about 8 meV per Sr atom), hcp Mg, orthorhombic S₈ and F₂ molecules.", "No moments survive from a start with parallel spins.", "The band gap is direct, at Γ."]}, "run_times": {"relaxation_and_ground_state": ["The learned potential PET-MAD, first guess at the structure, which DFT may not use (5 atoms): 12 s on 4 vCPUs (AMD EPYC).", "r²SCAN single point, 2 runs (5 atoms): 6 s (96 k-points, spin-polarised) and 8 s (490 k-points) on 4 vCPUs (AMD EPYC).", "r²SCAN relaxation (5 atoms, 96 k-points, 7 steps): 8 s on 4 vCPUs (AMD EPYC).", "r²SCAN single point with band energies, 5 runs (5 atoms, 96 k-points): from 5 s (bands at 13 k-points) to 8 s (bands at 72 k-points) on 4 vCPUs (AMD EPYC), summing to 30 s.", "Together these used 4.3 vCPU-minutes."]}}